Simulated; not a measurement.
{"formula": "Ag2MnSiSe4", "space_group": "Pmn2_1", "property": "electric field gradients and quadrupole couplings", "method": {"name": "r²SCAN+rVV10", "program": "dft", "known_error": "In our tests on 74 crystals, none a known magnet or with a U, 83 quadrupole couplings lay typically 10% from the measured ones, but small ones can be far off, and in four salts with nearly degenerate d orbitals Fe's Mössbauer splittings were mostly 1.6 to 3 times too large."}, "notes": ["The gradients are for atoms at rest. Vzz is the tensor's principal value of largest size. A coupling is the size of eQVzz/h, for the isotope's tabulated quadrupole moment Q (Stone, IAEA, INDC(NDS)-0833, 2021). A site's number counts its element's sites in the structure's order.", "The gradients are those of the magnetic state, whose order, uneven filling of the orbitals or slight distortion can give a site a gradient or an asymmetry that the structure's symmetry forbids. Where it makes a site's atoms differ, the largest is given. An NQR line leaves out the hyperfine field of that order, which would split it.", "The remaining notes are on the crystal's structure and ground state.", "Without a U, the gap in r²SCAN+rVV10 of a compound with moments on an open d shell can be several times too narrow.", "r²SCAN+rVV10 can choose the wrong magnetic order, or give one to a crystal that really has none."], "values": {"sites": {"Ag": {"Vzz_1e21_V_per_m2": -5.15, "asymmetry": 0.76}, "Mn": {"Vzz_1e21_V_per_m2": 1.65, "asymmetry": 0.15, "Vzz_axis": "at 78° to its shortest bond (to Se)", "isotope": "55Mn", "quadrupole_coupling_size_MHz": 13.2, "highest_NQR_line_MHz": 3.93}, "Si": {"Vzz_1e21_V_per_m2": 0.36, "asymmetry": 0.09}, "Se1": {"Vzz_1e21_V_per_m2": 26.6, "asymmetry": 0.22}, "Se2": {"Vzz_1e21_V_per_m2": 24.4, "asymmetry": 0.52}, "Se3": {"Vzz_1e21_V_per_m2": 22.6, "asymmetry": 0.13}}}, "structure": {"cell": {"a": 7.882, "b": 7.256, "c": 6.802}, "sites": [["Ag", "4b", 0.2633, 0.1854, 0], ["Mn", "2a", 0, 0.6453, 0.0345], ["Si", "2a", 0, 0.3249, 0.524], ["Se", "2a", 0, 0.3326, 0.1891], ["Se", "2a", 0, 0.61, 0.6617], ["Se", "4b", 0.2364, 0.1645, 0.6206]], "relaxed_in": "r²SCAN+rVV10", "starting_structure": "a calculated one from the Materials Project"}, "ground_state": {"method": "r²SCAN+rVV10", "program": "dft", "energy_above_hull_meV_per_atom": 25, "magnetic_order": "antiferromagnetic"}, "notes_on_the_results": {"notes": ["Among the atoms of Mn, Vzz lies along 2 different directions.", "By Löwdin's projections, Mn's d orbitals hold 5.35 electrons, and dxy + dx²−y² − (dxz + dyz)/2 − dz² is +0.03, with z along the axis of Vzz. These counts move charge from anions to cations, so they compare only between sites with like neighbours, and to about 0.03 electron. A positive imbalance makes Vzz more positive, but uneven p orbitals, which aren't counted, often outweigh it."]}, "run_times": {"this_property": ["r²SCAN+rVV10 single point with electric field gradients (32 atoms, 54 k-points, spin-polarised): 1.8 min on 16 vCPUs (AMD EPYC).", "r²SCAN+rVV10 single point (32 atoms, 54 k-points, spin-polarised): 2.2 min on 16 vCPUs (AMD EPYC).", "Together these used 63 vCPU-minutes."]}}